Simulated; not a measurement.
{"material": "Y₂C on β-Ga₂O₃(001)", "family": "contacts to zinc oxide and gallium oxide", "design": {"semiconductor": "beta-Ga2O3", "face": "(001)", "contact": "Y2C"}, "name": "Y₂C on β-Ga₂O₃(001)", "semiconductor": "beta-Ga2O3", "semiconductor_face": "(001)", "contact": "Y2C", "contact_structure": "relaxed from COD 1531888", "contact_space_group": "R-3m", "spin": "none, so any magnetic order is left out", "terminating_element": null, "segregated_element": null, "method": "Periodic cells of alternating semiconductor and contact, each with two interfaces and its own orientation of the contact, which takes the strain. The learned potential PET-MAD chose each cell's endings and arrangement. The DFT code then relaxed all but the semiconductor's middle in r²SCAN (PAW, 480 eV). A barrier joins r²SCAN's Fermi level to the bulk's HSE06 band edges through the electrostatic potential in that middle. It and the interface energy are means of the cell's two interfaces. The interface energy is against the bulk semiconductor and the strained contact, whose strain energy is the learned potential's, at the chemical potentials given, which are in the middle of any range that is left free, and against the pure element for any added atoms. That with no reservoir has each cell at the potentials that favour it least, of those that the two crystals allow. A relaxation has settled once its forces are under 0.12 eV/Å and the next step promises under 0.03 eV, or once they are under 0.35 eV/Å and two steps have gained under 0.03 eV.", "check_against_measurements": {"summary": "This method failed its comparison with measurements on such contacts. Against published electron barriers of 28 contacts on ZnO and β-Ga₂O₃, it was 0.57 eV off (root mean square), and 0.28 eV too low on average. The difference between two contacts was 0.75 eV off, which is worse than the 0.25 eV of predicting none, as it makes barriers vary with the metal far more than measured ones do. Compounds and interface energies are unchecked. That comparison came before the search was made to favour stoichiometric faces, and a rerun of most of its cases was still worse than predicting none. The calculated gaps of ZnO and β-Ga₂O₃ are only 2.50 and 4.19 eV, against a measured 3.35 (as quoted in Allen's thesis, University of Canterbury, 2008) and 4.88 (as quoted by Mock et al., Physical Review B 96, 245205, 2017), so hole barriers are probably too low. So these values are this method's, and aren't known to be a real contact's.", "properties": {}}, "notes": ["every interface is clean and at 0 K; the search lets the outer 3 to 4 Å of each crystal mix, which for a reactive metal can take up most or all of the contact, as that may be only 11 Å thick", "the search is short and can miss the lowest arrangement, and the barriers have no image lowering or band bending", "the k-mesh is shifted to leave out the zone's centre, so states at a band's very edge aren't sampled; a negative barrier means that the Fermi level lies in the band, and its size is rough", "in choosing the cells, any more or less O than a stoichiometric face has was priced at whichever end of the semiconductor's range of chemical potentials favours it least"], "caution": "Some of these results are doubtful; see the notes after them.", "electron_barrier_eV": 0.22, "hole_barrier_eV": 3.97, "hse06_band_gap_eV": 4.19, "interface_energy_J_per_m2": -5.92, "interface_energy_with_no_reservoir_J_per_m2": -3.42, "values_are": "means over the cells", "cells_without_a_result": 0, "barrier_standard_error_eV": 0.9, "barrier_standard_error_is": "from the difference between a cell's two interfaces", "chemical_potentials_against_the_elements_eV": {"Ga": -2.61, "O": -1.74, "Y": -0.35, "C": -0.71}, "cells": [{"contact_face": "(0001)", "contact_strains_percent": [5.0, -6.1], "area_angstrom2": 55.9, "formula": "C10Ga48O80Y30", "electron_barrier_eV": 0.22, "hole_barrier_eV": 3.97, "interface_energy_J_per_m2": -5.92, "rough_electron_barriers_at_the_semiconductors_upper_and_lower_faces_from_the_field_in_its_middle_eV": [1.12, -0.68], "k_mesh": [4, 4, 1], "largest_force_eV_per_angstrom": 0.15, "relaxation_settled": true, "thickest_mixed_layer_angstrom": 2.1, "contact_atoms": 40, "contact_atoms_over_3.6_angstrom_from_the_semiconductors": 20, "structure_from_the_learned_potential": {"lattice_angstrom": [[-1.519, 6.128, 0.0], [-9.115, 0.0, 0.0], [3.367, -2.281, 40.584]], "species": ["O", "O", "Y", "Y", "Y", "Y", "Y", "O", "O", "O", "O", "O", "O", "Ga", "Ga", "O", "Ga", "O", "O", "Ga", "Ga", "Ga", "O", "O", "O", "O", "O", "O", "Ga", "Ga", "Ga", "O", "O", "O", "Ga", "Ga", "Ga", "O", "O", "O", "O", "O", "O", "Ga", "Ga", "Ga", "O", "O", "O", "Ga", "Ga", "Ga", "O", "O", "O", "O", "O", "O", "Ga", "Ga", "Ga", "O", "O", "O", "Ga", "Ga", "Ga", "O", "O", "O", "O", "O", "O", "Ga", "Ga", "Ga", "O", "O", "O", "Ga", "Ga", "Ga", "O", "O", "O", "O", "O", "O", "Ga", "Ga", "Ga", "O", "O", "O", "Ga", "Ga", "Ga", "O", "O", "O", "O", "O", "O", "Ga", "Ga", "Ga", "O", "O", "O", "Ga", "Ga", "Ga", "O", "O", "O", "O", "O", "O", "Ga", "Ga", "Ga", "Ga", "Ga", "Ga", "O", "O", "Y", "Y", "Y", "O", "Y", "Y", "O", "O", "O", "O", "O", "O", "Y", "Y", "Y", "Y", "Y", "C", "C", "C", "C", "C", "Y", "Y", "Y", "Y", "Y", "Y", "Y", "Y", "Y", "Y", "C", "C", "C", "C", "C", "Y", "Y", "Y", "Y", "Y"], "cartesian_positions_angstrom": [[-8.527, 0.455, -13.472], [-5.354, 1.681, -13.448], [-5.819, 3.75, -13.19], [-9.055, 2.483, -12.929], [-2.534, 5.165, -12.695], [-6.52, -0.02, -12.597], [-3.409, 1.608, -12.305], [-7.607, 3.886, -11.928], [-1.631, 3.341, -11.915], [-4.238, 3.714, -11.807], [-4.6, 0.207, -10.908], [-1.595, 0.214, -10.895], [-7.582, 0.05, -10.71], [-7.575, 3.405, -10.114], [-1.509, 3.238, -10.043], [-9.05, 2.304, -10.066], [-4.562, 3.331, -10.022], [-6.091, 2.345, -9.996], [-3.068, 2.241, -9.933], [-9.114, 0.404, -9.604], [-3.063, 0.356, -9.533], [-6.084, 0.451, -9.508], [-1.565, 4.666, -8.905], [-7.571, 4.702, -8.836], [-4.568, 4.692, -8.837], [-1.502, 0.612, -8.198], [-4.565, 0.614, -8.166], [-7.608, 0.61, -8.142], [-9.113, 4.87, -7.407], [-3.027, 4.861, -7.399], [-6.088, 4.856, -7.377], [-9.122, 2.937, -7.251], [-3.039, 2.928, -7.225], [-6.075, 2.929, -7.21], [-1.517, 1.941, -6.828], [-7.605, 1.954, -6.817], [-4.556, 1.949, -6.808], [-1.517, 5.199, -6.29], [-7.602, 5.208, -6.276], [-4.553, 5.211, -6.287], [-7.6, 1.495, -5.068], [-4.557, 1.48, -5.064], [-1.518, 1.487, -5.076], [-1.519, 4.751, -4.484], [-7.596, 4.751, -4.484], [-4.557, 4.751, -4.484], [-9.115, 3.757, -4.196], [-6.076, 3.757, -4.196], [-3.038, 3.757, -4.196], [-9.115, 1.848, -3.866], [-6.076, 1.848, -3.866], [-3.038, 1.848, -3.866], [-1.519, 6.085, -3.178], [-7.596, 6.085, -3.178], [-4.557, 6.085, -3.178], [-7.596, 2.013, -2.462], [-4.557, 2.013, -2.462], [-1.519, 2.013, -2.462], [-7.596, 0.123, -1.775], [-4.557, 0.123, -1.775], [-1.519, 0.123, -1.775], [-9.115, 4.341, -1.445], [-6.076, 4.341, -1.445], [-3.038, 4.341, -1.445], [-7.596, 3.348, -1.156], [-4.557, 3.348, -1.156], [-1.519, 3.348, -1.156], [-9.115, 0.476, -0.616], [-6.076, 0.476, -0.616], [-3.038, 0.476, -0.616], [-7.596, 2.88, 0.616], [-4.557, 2.88, 0.616], [-1.519, 2.88, 0.616], [-9.115, 0.008, 1.156], [-6.076, 0.008, 1.156], [-3.038, 0.008, 1.156], [-9.115, 5.143, 1.445], [-6.076, 5.143, 1.445], [-3.038, 5.143, 1.445], [-9.115, 3.233, 1.775], [-6.076, 3.233, 1.775], [-3.038, 3.233, 1.775], [-9.115, 1.343, 2.462], [-6.076, 1.343, 2.462], [-3.038, 1.343, 2.462], [-7.596, 3.399, 3.178], [-4.557, 3.399, 3.178], [-1.519, 3.399, 3.178], [-7.596, 1.509, 3.866], [-4.557, 1.509, 3.866], [-1.519, 1.509, 3.866], [-9.115, 5.727, 4.196], [-6.076, 5.727, 4.196], [-3.038, 5.727, 4.196], [-7.596, 4.734, 4.484], [-4.557, 4.734, 4.484], [-1.519, 4.734, 4.484], [-9.104, 1.886, 5.045], [-6.076, 1.881, 5.046], [-3.047, 1.877, 5.041], [-7.629, 4.305, 6.303], [-4.533, 4.25, 6.25], [-1.504, 4.251, 6.264], [-3.054, 1.416, 6.791], [-6.077, 1.425, 6.797], [-9.095, 1.456, 6.806], [-1.513, 0.493, 7.145], [-4.569, 0.448, 7.204], [-7.588, 0.494, 7.234], [-6.063, 4.632, 7.371], [-2.997, 4.668, 7.414], [-9.15, 4.691, 7.497], [-6.081, 2.759, 8.138], [-3.015, 2.672, 8.223], [-9.14, 2.723, 8.25], [-4.511, 4.795, 8.679], [-1.554, 4.91, 8.714], [-7.571, 4.855, 8.885], [-1.539, 2.201, 9.432], [-4.592, 2.945, 9.512], [-7.563, 2.944, 9.576], [-5.295, 0.136, 9.937], [-1.669, 6.031, 10.156], [-4.372, 5.877, 10.254], [-1.423, 3.133, 11.111], [-7.628, 6.11, 11.647], [-9.232, 4.718, 12.375], [-1.184, 1.196, 12.471], [-3.291, 3.586, 12.406], [-3.609, 1.5, 12.866], [-6.491, 1.935, 12.736], [-5.792, 5.548, 12.873], [-7.591, 3.751, 13.404], [-8.294, 0.675, 13.449], [-3.495, 5.556, 13.48], [-1.437, 3.295, 13.685], [-5.08, 3.511, 14.056], [-5.674, 0.326, 14.393], [-7.597, 0.478, 15.643], [-0.905, 2.945, 15.748], [-3.379, 5.308, 15.665], [-4.372, 1.779, 15.498], [-6.749, 4.227, 15.585], [-6.259, 2.168, 16.98], [-8.693, 4.613, 17.016], [-0.5, 0.874, 16.993], [-2.869, 3.35, 17.027], [-5.31, 5.792, 16.989], [-1.509, 5.032, 18.373], [-2.459, 1.31, 18.303], [-4.863, 3.77, 18.324], [-5.741, 0.123, 18.326], [-8.177, 2.566, 18.346], [-6.243, 2.199, 21.851], [-8.657, 4.652, 21.874], [-0.456, 0.964, 21.885], [-2.883, 3.422, 21.895], [-5.306, 5.854, 21.888], [-4.821, 3.882, 23.294], [-5.783, 0.149, 23.177], [-8.155, 2.64, 23.245], [-1.489, 5.076, 23.257], [-2.396, 1.364, 23.237], [-7.705, 0.605, 24.564], [-1.002, 3.063, 24.581], [-3.412, 5.462, 24.655], [-4.393, 1.799, 24.497], [-6.801, 4.261, 24.653]]}, "structure_relaxed_in_r2scan": {"lattice_angstrom": [[-1.519, 6.128, 0.0], [-9.115, 0.0, 0.0], [3.582, -2.409, 40.484]], "species": ["O", "O", "Y", "Y", "Y", "Y", "Y", "O", "O", "O", "O", "O", "O", "Ga", "Ga", "O", "Ga", "O", "O", "Ga", "Ga", "Ga", "O", "O", "O", "O", "O", "O", "Ga", "Ga", "Ga", "O", "O", "O", "Ga", "Ga", "Ga", "O", "O", "O", "O", "O", "O", "Ga", "Ga", "Ga", "O", "O", "O", "Ga", "Ga", "Ga", "O", "O", "O", "O", "O", "O", "Ga", "Ga", "Ga", "O", "O", "O", "Ga", "Ga", "Ga", "O", "O", "O", "O", "O", "O", "Ga", "Ga", "Ga", "O", "O", "O", "Ga", "Ga", "Ga", "O", "O", "O", "O", "O", "O", "Ga", "Ga", "Ga", "O", "O", "O", "Ga", "Ga", "Ga", "O", "O", "O", "O", "O", "O", "Ga", "Ga", "Ga", "O", "O", "O", "Ga", "Ga", "Ga", "O", "O", "O", "O", "O", "O", "Ga", "Ga", "Ga", "Ga", "Ga", "Ga", "O", "O", "Y", "Y", "Y", "O", "Y", "Y", "O", "O", "O", "O", "O", "O", "Y", "Y", "Y", "Y", "Y", "C", "C", "C", "C", "C", "Y", "Y", "Y", "Y", "Y", "Y", "Y", "Y", "Y", "Y", "C", "C", "C", "C", "C", "Y", "Y", "Y", "Y", "Y"], "cartesian_positions_angstrom": [[-8.558, 0.439, -13.419], [-5.39, 1.621, -13.372], [-5.844, 3.709, -13.24], [-9.096, 2.477, -13.042], [-2.579, 5.168, -12.739], [-6.564, -0.062, -12.655], [-3.421, 1.635, -12.327], [-7.643, 3.872, -11.91], [-1.619, 3.395, -11.9], [-4.268, 3.777, -11.782], [-4.576, 0.222, -10.831], [-1.573, 0.208, -10.847], [-7.567, 0.09, -10.688], [-7.59, 3.4, -10.123], [-1.513, 3.268, -10.061], [-9.07, 2.32, -9.959], [-4.562, 3.359, -10.023], [-6.088, 2.371, -9.921], [-3.067, 2.27, -9.901], [-9.114, 0.416, -9.617], [-3.057, 0.37, -9.542], [-6.07, 0.46, -9.527], [-1.554, 4.676, -8.871], [-7.572, 4.7, -8.817], [-4.563, 4.702, -8.798], [-1.507, 0.615, -8.154], [-4.564, 0.619, -8.126], [-7.599, 0.616, -8.111], [-9.11, 4.884, -7.418], [-3.028, 4.879, -7.398], [-6.089, 4.87, -7.385], [-9.12, 2.957, -7.165], [-3.038, 2.947, -7.157], [-6.074, 2.949, -7.134], [-1.516, 1.95, -6.823], [-7.602, 1.96, -6.815], [-4.555, 1.956, -6.805], [-1.515, 5.206, -6.27], [-7.6, 5.216, -6.257], [-4.555, 5.219, -6.263], [-7.598, 1.507, -5.042], [-4.556, 1.497, -5.039], [-1.518, 1.502, -5.049], [-1.519, 4.751, -4.484], [-7.596, 4.751, -4.484], [-4.557, 4.751, -4.484], [-9.115, 3.757, -4.196], [-6.076, 3.757, -4.196], [-3.038, 3.757, -4.196], [-9.115, 1.848, -3.866], [-6.076, 1.848, -3.866], [-3.038, 1.848, -3.866], [-1.519, 6.085, -3.178], [-7.596, 6.085, -3.178], [-4.557, 6.085, -3.178], [-7.596, 2.013, -2.462], [-4.557, 2.013, -2.462], [-1.519, 2.013, -2.462], [-7.596, 0.123, -1.775], [-4.557, 0.123, -1.775], [-1.519, 0.123, -1.775], [-9.115, 4.341, -1.445], [-6.076, 4.341, -1.445], [-3.038, 4.341, -1.445], [-7.596, 3.348, -1.156], [-4.557, 3.348, -1.156], [-1.519, 3.348, -1.156], [-9.115, 0.476, -0.616], [-6.076, 0.476, -0.616], [-3.038, 0.476, -0.616], [-7.596, 2.88, 0.616], [-4.557, 2.88, 0.616], [-1.519, 2.88, 0.616], [-9.115, 0.008, 1.156], [-6.076, 0.008, 1.156], [-3.038, 0.008, 1.156], [-9.115, 5.143, 1.445], [-6.076, 5.143, 1.445], [-3.038, 5.143, 1.445], [-9.115, 3.233, 1.775], [-6.076, 3.233, 1.775], [-3.038, 3.233, 1.775], [-9.115, 1.343, 2.462], [-6.076, 1.343, 2.462], [-3.038, 1.343, 2.462], [-7.596, 3.399, 3.178], [-4.557, 3.399, 3.178], [-1.519, 3.399, 3.178], [-7.596, 1.509, 3.866], [-4.557, 1.509, 3.866], [-1.519, 1.509, 3.866], [-9.115, 5.727, 4.196], [-6.076, 5.727, 4.196], [-3.038, 5.727, 4.196], [-7.596, 4.734, 4.484], [-4.557, 4.734, 4.484], [-1.519, 4.734, 4.484], [-9.103, 1.882, 5.012], [-6.086, 1.87, 5.009], [-3.041, 1.856, 5.017], [-7.629, 4.296, 6.276], [-4.526, 4.172, 6.204], [-1.51, 4.218, 6.245], [-3.042, 1.404, 6.803], [-6.088, 1.436, 6.79], [-9.094, 1.473, 6.804], [-1.491, 0.472, 7.037], [-4.579, 0.443, 7.078], [-7.596, 0.475, 7.147], [-6.055, 4.628, 7.353], [-3.005, 4.641, 7.42], [-9.163, 4.696, 7.514], [-6.096, 2.764, 8.123], [-3.012, 2.605, 8.267], [-9.106, 2.756, 8.205], [-4.545, 4.89, 8.531], [-1.58, 4.922, 8.692], [-7.575, 4.881, 8.828], [-1.441, 2.148, 9.461], [-4.62, 2.566, 9.531], [-7.538, 3.027, 9.573], [-5.257, 0.106, 9.986], [-2.014, 5.936, 10.174], [-4.523, 5.229, 10.345], [-1.466, 3.108, 11.146], [-7.751, 6.141, 11.644], [-9.321, 4.7, 12.307], [-1.28, 1.167, 12.459], [-3.343, 3.581, 12.462], [-3.738, 1.501, 12.922], [-6.593, 1.943, 12.726], [-5.921, 5.542, 12.877], [-7.69, 3.754, 13.426], [-8.396, 0.693, 13.449], [-3.624, 5.554, 13.496], [-1.524, 3.312, 13.711], [-5.165, 3.512, 14.124], [-5.782, 0.319, 14.425], [-7.718, 0.464, 15.623], [-0.999, 2.939, 15.751], [-3.505, 5.276, 15.666], [-4.47, 1.774, 15.487], [-6.859, 4.216, 15.584], [-6.369, 2.146, 16.983], [-8.788, 4.582, 17.008], [-0.596, 0.837, 16.961], [-2.967, 3.316, 17.018], [-5.402, 5.769, 17.002], [-1.618, 5.015, 18.37], [-2.56, 1.285, 18.302], [-4.963, 3.75, 18.333], [-5.847, 0.11, 18.331], [-8.284, 2.543, 18.341], [-6.184, 2.063, 21.732], [-8.578, 4.513, 21.761], [-0.404, 0.81, 21.765], [-2.826, 3.304, 21.762], [-5.229, 5.72, 21.767], [-4.761, 3.74, 23.152], [-5.73, 0.004, 23.018], [-8.077, 2.494, 23.128], [-1.438, 4.923, 23.115], [-2.339, 1.246, 23.07], [-7.628, 0.448, 24.425], [-0.926, 2.9, 24.424], [-3.329, 5.289, 24.578], [-4.317, 1.65, 24.348], [-6.69, 4.126, 24.541]]}}], "notes_on_the_results": {"notes": ["in cell 1 one or more of the contact's atoms have at least four O neighbours, as in their oxide, which the mixed layer's thickness can miss; the barrier is that of this reacted interface", "in cell 1 the two interfaces together hold much more O than the semiconductor's formula gives, as the search could add and remove atoms; a real contact with less O to draw on could have another barrier", "at electron barriers under 0.31 eV the Fermi level is inside r²SCAN's own conduction band, whose electrons may hold the barrier up", "in its cell the two crystals have mixed, so the interface isn't abrupt: the barrier there is that of the mixed layer found, and not of the contact's own crystal and face, and the interface energy includes the heat of that reaction, as far as this thin cell and short search let it go", "the search could add or remove atoms at the chemical potentials given, as if from a reservoir, and the interface energy includes what that gained; had the two crystals been their only source, with pure elements left over, the same cells would give −3.42 J/m², or less if those elements reacted in turn", "the valence edge is the highest level on the k-mesh, without spin–orbit coupling, so the gap and the hole barrier may be a little over this method's converged values"]}, "run_times": ["structure search with the learned potential PET-MAD, 3 runs (168 to 226 atoms): 852 to 1,043 s each on 16 vCPUs (AMD EPYC).", "r²SCAN relaxation (168 atoms): 586 s on 16 vCPUs (AMD EPYC).", "r²SCAN single point (168 atoms): 777 s on 16 vCPUs (AMD EPYC)."]}